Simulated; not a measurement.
{"formula": "Ca4Pd3", "space_group": "C2/m", "property": "Bader charges", "method": {"name": "r²SCAN, with Bader's analysis of the density", "program": "our DFT code", "known_error": "In our tests on over 100 crystals, our DFT code's and VASP's mean charges of an element differed by 0.01 e in the median, and by about 0.3 e at most, in perchlorates, where our DFT code's match a calculation with all the electrons."}, "notes": ["Sites are numbered by element in the order of the structure's list, and are given only where an element's atoms differ by 0.05 e or more.", "A Bader charge is not an oxidation state: in a salt it's usually smaller, and in an alloy it also counts how the atoms share the space.", "Our own script averages the atoms' charges, and gives any maximum of the density on a bond between two like atoms of a non-metal or metalloid to those atoms.", "Electrons between the atoms, as in an electride, count as an atom's unless the density has a maximum there."], "caution": "The crystal's structure or ground state is in some doubt; see the notes after the results.", "structure": {"cell": {"a": 13.888, "b": 4.604, "c": 5.997, "beta": 107.69}, "sites": [["Ca", "4i", 0.1631, 0, 0.792], ["Ca", "4i", 0.4125, 0, 0.7153], ["Pd", "2a", 0, 0, 0], ["Pd", "4i", 0.2172, 0, 0.3231]], "relaxed_in": "r²SCAN", "starting_structure": "a calculated one from the Alexandria database"}, "values": {"mean_charges_e": {"Ca": 1.27, "Pd": -1.69}, "charges_of_unlike_sites_e": {"Ca1": 1.31, "Ca2": 1.23, "Pd1": -1.84, "Pd2": -1.61}, "mean_basin_volumes_Å3": {"Ca": 17.1, "Pd": 38.1}}, "ground_state": {"method": "r²SCAN", "program": "our DFT code", "energy_above_hull_meV_per_atom": 60, "magnetic_order": "none"}, "notes_on_the_results": {"notes": ["The remaining notes are on the crystal's structure and ground state.", "Another structure of this formula, one built by analogy with a form of Ca₄Rh₃, in space group C2/c, lies 54 meV per atom below the crystal."]}, "run_times": {"this_property": ["Our DFT code, r²SCAN single point with Bader charges (7 atoms, 576 k-points): 10 s on 16 vCPUs (Intel Xeon)."]}}